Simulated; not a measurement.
{"formula": "CdSnAsP", "space_group": "I2_12_12_1", "property": "point defect", "of": {"defect": "Sb on Sn's site"}, "method": {"name": "r²SCAN+rVV10 supercell at one k-point, searched from several starting structures in PBEsol, corrected for its size, and set against HSE06's band edges", "program": "VASP 6.6.1, with our DFT code for the band edges and the permittivity, and pydefect 0.10.1 for the correction", "known_error": "Twenty donors' levels were 0.15 eV from measured ones on average, but the seven deeper than 0.1 eV were 0.4 off and the worst 1.4; formation energies were 0.5 eV off for Schottky and Frenkel pairs, nearly all in halides, and a like calculation of neutral oxygen vacancies was 0.8 eV off."}, "notes": ["Charges from +1 to −1 were calculated, in a supercell of 48 atoms whose images lie 11.2 Å apart. There, at one mean-value k-point, away from Γ, VASP relaxed nine defect structures with PBEsol, and then, with r²SCAN+rVV10, the best at each charge that the defect held. A relaxation stops, often at its first step in the second functional, once it is predicted to gain under 4 meV more in the first or 8 meV in the second, and that gain is counted. One that runs out of steps may have up to 50 meV left. The size correction (after Kumagai and Oba) uses a static permittivity of 13.5 to 14.3 by axis, from our DFT code's perturbation theory with r²SCAN. That functional gives this crystal a direct gap of only 0.42 eV, so the permittivity is a rough one, from a coarse k-mesh that avoids the points of high symmetry.", "Only the nearest neighbours are listed, so longer bonds may be left out."], "caution": "Some of these results are doubtful; see the notes after them.", "values": {"host_band_gap_eV": 0.75, "stable_charges": [1, 0], "transition_levels": [{"charges": "+1/0", "above_valence_band_eV": 0.74, "below_conduction_band_eV": 0.01, "kind": "shallow donor"}], "formation_energy_with_fermi_level_at_valence_band_top_eV": {"+1": 0.34, "0": 1.08}, "formation_energy_with_fermi_level_in_mid_gap_eV": 0.71, "growth_for_these_energies": {"favours_the_defect": "most", "chemical_potentials_from_elements_at_0_K_eV": {"Sb": 0.0, "Sn": -0.12}, "in_equilibrium_with": ["elemental Sb", "solid CdSnAs₂ from the Materials Project", "solid CdP₂ from the Materials Project"]}}, "structure": {"cell": {"a": 5.967, "b": 6.04, "c": 11.78}, "sites": [["Cd", "4c", 0, 0.25, 0.1157], ["Sn", "4c", 0, 0.25, 0.6237], ["As", "4a", 0.2479, 0, 0.25], ["P", "4b", 0.25, 0.5122, 0]], "relaxed_in": "r²SCAN+rVV10", "starting_structure": "a calculated one, made by putting other elements into a structure from the Materials Project or the Crystallography Open Database and relaxing it with the learned potential PET-OMat"}, "ground_state": {"method": "r²SCAN+rVV10", "program": "our DFT code", "energy_above_hull_meV_per_atom": 4, "magnetic_order": "none"}, "notes_on_the_results": {"notes": ["Aligned by the mean electrostatic potential, HSE06's valence-band top lies 0.19 eV below r²SCAN+rVV10's, and its conduction-band bottom 0.17 eV above r²SCAN+rVV10's, whose gap is 0.39 eV with the supercell's settings. These values leave out spin–orbit coupling, which narrows the ground state's gap by 0.04 eV. Unless it is said below, a deep level stays put while those edges move, so its depth changes by that edge's shift.", "The level (+1/0) is shallow: no deeper state of its electron was found by a search that began in PBEsol, and a hydrogen-like model with a calculated band mass of 0.068 free-electron masses binds it by under 0.01 eV.", "At a charge of +1, it has 2 P at 2.52 Å and 2 As at 2.61 Å, where Sn had 2 P at 2.53 Å and 2 As at 2.60 Å.", "These energies put the crystal 4 meV per atom above its competing phases of other formulas, which is within the functional's error, so it is taken as level with them, which narrows the chemical potentials' range or fixes them.", "With the Fermi level at the valence-band top, the formation energy is 2.65 eV at a charge of −1. By these runs that charge is never stable, and in a larger cell the defect may not keep it.", "Another form of this crystal is 2 meV per atom lower, so this one may be unstable to a distortion that this supercell can't hold.", "The remaining notes are on the crystal's structure and ground state.", "In r²SCAN+rVV10, a gap as narrow as this crystal's is often half the real one, or less."]}, "run_times": {"this_property": ["Our DFT code, r²SCAN single point, 2 runs (8 atoms): 11 s (48 k-points) and 15 s (200 k-points) on 4 vCPUs (AMD EPYC).", "Our DFT code, r²SCAN single point with band energies (8 atoms, 135 k-points, bands at 115 k-points): 12 s on 16 vCPUs (AMD EPYC).", "Our DFT code, r²SCAN single point with band energies, 2 runs (8 atoms, bands at 4 k-points): 9 s (5×5×5 k-mesh) and 16 s (135 k-points) on 4 vCPUs (AMD EPYC).", "Our DFT code, HSE06 single point (8 atoms, 75 k-points): 52 s on 16 vCPUs (AMD EPYC).", "Our DFT code, r²SCAN DFPT permittivity and Born charges with their ground state (8 atoms, 48 k-points): 4.8 min on 4 vCPUs (AMD EPYC).", "Our DFT code, r²SCAN DFPT Γ-point phonons with their ground state (8 atoms, 48 k-points): 12 min on 16 vCPUs (AMD EPYC).", "pydefect, finite-size charge corrections, 8 runs: 2 s each on 4 vCPUs (AMD EPYC), summing to 16 s.", "Its runs, timed or not, include those on the perfect crystal, and any on an element, but not those behind its hull of competing phases."]}}